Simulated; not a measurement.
{"title": "On fluorinated α-Al₂O₃(0001), with 10.2 F per nm², one Al atom takes 3 NMe₂ in exchange for the surface's halide", "sort": "ligand exchange", "process": "A model of a step in thermal atomic layer etching. Materials and reagents are varied systematically, so this pair needn't be a known or workable etch.", "surface": "fluorinated α-Al₂O₃(0001), with 10.2 F per nm². The reacting atom is one of the top Al atoms, chosen for its bonds to F. As prepared it has 2 O and 2 F as neighbours, of which 1 F is terminal. But the starting surface here is a rebuilt form that a search found, 0.97 eV below the prepared one in r²SCAN+rVV10, in which the Al atom has moved 5.5 Å and has 3 F and 3 O as neighbours.", "notation": "Each energy is that of its equation's right side less the left, so it's negative where energy is released. What isn't in square brackets is a gas. NMe₂ is dimethylamide.", "series": [{"series": "On fluorides and fluorinated surfaces, a metal atom takes 3 NMe₂ in exchange for the surface's halide", "what_changes": "the surface", "here": "fluorinated α-Al₂O₃(0001), with 10.2 F per nm²"}, {"series": "On surfaces of Al₂O₃ that end in a halide, a metal atom takes 3 NMe₂ in exchange for the surface's halide", "what_changes": "the face or the site", "here": "fluorinated α-Al₂O₃(0001), with 10.2 F per nm²"}, {"series": "On fluorinated α-Al₂O₃(0001), with 10.2 F per nm², one Al atom takes 3 of an anionic ligand in exchange for the surface's halide", "what_changes": "the ligand", "here": "NMe₂"}, {"series": "On fluorinated α-Al₂O₃(0001), with 10.2 F per nm², one Al atom takes one NMe₂ after another", "what_changes": "their number", "here": 3}, {"series": "On fluorides and fluorinated surfaces, a metal atom takes as many NMe₂ as its valence", "what_changes": "the surface", "here": "fluorinated α-Al₂O₃(0001), with 10.2 F per nm²"}], "method": {"slab": "The slab was cut from the bulk crystal, with 4 Al–O₃–Al layers, of which the lowest is held. Some of the top layer's O were each exchanged for two F, at places that were sought with the learned potential PET-MAD and ranked in r²SCAN+rVV10. Its back has the same ending, which is held too. For this record DFT relaxed all but the 42 held atoms of the slab's 154 (Al₅₆O₇₀F₂₈), in a periodic cell of 12.58 by 12.58 Å at 120° (1.37 nm²) that is 30 Å high.", "dft": "Plane-wave PAW DFT in our DFT code, with a cutoff of 570 eV (around which the plane waves fade out), the Γ point alone, Gaussian smearing of 0.02 eV and a dipole correction. Each gas is one molecule in a box, at the same cutoff. Structures were converged on r²SCAN+rVV10's own forces, to 0.03 eV/Å unless a doubt says otherwise, by our optimiser, in which a learned potential only chooses the next point. Each energy is then a single point with a search for lower electronic states, magnetic ones included. The values in HSE06-D3(BJ), rev-vdW-DF2, RPBE and ωB97M-V are such single points on r²SCAN+rVV10's structures, and not those methods' own minima or saddles. RPBE has no dispersion term, so can put a state that dispersion binds, as it does a large adsorbed molecule, far too high.", "search": "Each changed surface was searched with the potential PET-MAD-S 1.6, learned from r²SCAN without spin, with D3(BJ) added, in 432 to 672 relaxations from random starts, short hot dynamics, ligands placed anew and hops of anions. Only forms in which every ligand is whole and bonded to the reacting atom, and no other metal atom has moved by over 1.6 Å, were counted. Those counts include a deeper search, from new starts and with more moves of anions, for the starting surface, the surface with 2 NMe₂ on its Al atom and 2 F fewer, the surface with 3 NMe₂ on its Al atom and 3 F fewer and the surface without its Al atom and 3 F. The prepared surface stays the start unless DFT puts another form over 0.1 eV lower. A further search began from a form of the state before that DFT had relaxed. The vacancy was also searched without the limit on moves, which found nothing over 0.1 eV below the given form. More starts were then made from these states' forms and their relatives' (with other ligands, or more or fewer, on this slab or a like one), and most were first relaxed and ranked with a second learned potential. Such a start led DFT to the given form of [the starting surface] and [the surface without its Al atom and 3 F]. This record's counts and times leave out that ranking, and the starts that weren't kept. Molecules' shapes and spins were searched with the learned potential OrbMol-v2. DFT relaxed the lowest one or few of each, and its own lowest is given. A lower form may exist."}, "known_errors": ["This sort missed our check against the temperatures at which chlorosilanes and TiCl₄ begin to etch fluoride powders, which tests only an order. Over 17 cases, the energy of an atom's whole removal from one flat face in r²SCAN+rVV10 put 28 of 38 like pairs (74%) in the measured order, where the mark was 75% and chance gives 50%. Those cases rest on seven slabs, and no other ligand or sort of surface was tested.", "A search with twice the effort and another seed led DFT to a form of one of the changed surfaces over 0.1 eV lower in 11 of 46 repeated cases (by up to 1.33 eV). Those repeats were made without any deeper search. On halides, slabs with 1.5 to 2.1 times the atoms changed 12 cases' energies by 0.076 eV on average (2.1% of their mean size), and by at most 0.22. VASP, on the same structures and where it found the same total moments, changed 26 cases' energies by 0.035 eV on average (1.3% of their mean size), and by at most 0.18. A finer k-mesh changed 24 cases' energies by 0.007 eV on average (0.2% of their mean size), and by at most 0.08.", "With two or more ligands on the atom, one search alone can miss a far lower form. ", "Molecules and crystals passed our check of the changes between like cases, against measured or tabulated enthalpies, which include the vibrations that these energies lack. r²SCAN+rVV10's mean errors, with their shares of the enthalpies' mean size, were 0.17 eV (5%) for 19 sublimations of halides, 0.10 eV (9%) for 13 gaseous dimers and adducts, 0.31 eV (33%) for 9 gas reactions that each exchange two to four F for Cl (half of it from InF₃ alone) and 0.33 eV (35%) for 4 reactions that form gaseous acetylacetonates. In the first two groups its values mostly lie above the enthalpies. On r²SCAN+rVV10's structures the four shares were 4, 8, 50 and 52% in HSE06-D3(BJ); 11, 10, 39 and 46% in rev-vdW-DF2; 43, 42, 41 and 53% in RPBE; 4, 5, 35 and 24% in ωB97M-V.", "Energies are electronic ones, extrapolated to no smearing, with no zero-point, thermal or entropy terms and no spin–orbit coupling. They hold for this slab and coverage, and the slab's size wasn't varied for this case.", "These are differences between minima. No barrier was calculated, nor any decomposition of the ligands, and each gas is the one written molecule, though some would condense or form larger ones."], "values": [{"quantity": "energy to take up the last ligand from its acid", "definition": "[the surface with 2 NMe₂ on its Al atom and 2 F fewer] + HNMe₂ → [the surface with 3 NMe₂ on its Al atom and 3 F fewer] + HF", "eV": {"r²SCAN+rVV10": 1.66, "HSE06-D3(BJ)": 1.55, "rev-vdW-DF2": 1.59, "RPBE": 2.33, "ωB97M-V": 1.5}, "agreement": "The 4 methods with dispersion agree on the sign, and span 0.16 eV, or 10% of r²SCAN+rVV10's value. RPBE, without dispersion, has the same sign as r²SCAN+rVV10."}, {"quantity": "energy for the atom to leave with its ligands", "definition": "[the surface with 3 NMe₂ on its Al atom and 3 F fewer] → [the surface without its Al atom and 3 F] + Al(NMe₂)₃", "eV": {"r²SCAN+rVV10": 5.51, "HSE06-D3(BJ)": 5.59, "rev-vdW-DF2": 4.96, "RPBE": 2.49, "ωB97M-V": 5.64}, "agreement": "The 4 methods with dispersion agree on the sign, and span 0.68 eV, or 12% of r²SCAN+rVV10's value. RPBE, without dispersion, has the same sign as r²SCAN+rVV10."}, {"quantity": "energy for the atom to leave as its plain halide", "definition": "[the starting surface] → [the surface without its Al atom and 3 F] + AlF₃", "eV": {"r²SCAN+rVV10": 4.46, "HSE06-D3(BJ)": 4.29, "rev-vdW-DF2": 3.89, "RPBE": 2.86, "ωB97M-V": 4.3}, "agreement": "The 4 methods with dispersion agree on the sign, and span 0.57 eV, or 13% of r²SCAN+rVV10's value. RPBE, without dispersion, has the same sign as r²SCAN+rVV10."}, {"quantity": "energy of the whole removal from this site", "definition": "[the starting surface] + 3 HNMe₂ → [the surface without its Al atom and 3 F] + Al(NMe₂)₃ + 3 HF", "eV": {"r²SCAN+rVV10": 7.63, "HSE06-D3(BJ)": 7.27, "rev-vdW-DF2": 6.91, "RPBE": 6.25, "ωB97M-V": 7.38}, "agreement": "The 4 methods with dispersion agree on the sign, and span 0.72 eV, or 9% of r²SCAN+rVV10's value. RPBE, without dispersion, has the same sign as r²SCAN+rVV10."}, {"quantity": "dimerisation energy of the product", "definition": "2 Al(NMe₂)₃ → (Al(NMe₂)₃)₂", "eV": {"r²SCAN+rVV10": -2.11, "HSE06-D3(BJ)": -2.09, "rev-vdW-DF2": -1.89, "RPBE": -0.83, "ωB97M-V": -2.14}, "agreement": "The 4 methods with dispersion agree on the sign, and span 0.25 eV, or 12% of r²SCAN+rVV10's value. RPBE, without dispersion, has the same sign as r²SCAN+rVV10."}, {"quantity": "energy to take up the last ligand from another reagent", "definition": "[the surface with 2 NMe₂ on its Al atom and 2 F fewer] + Ga(NMe₂)₃ → [the surface with 3 NMe₂ on its Al atom and 3 F fewer] + GaF(NMe₂)₂", "eV": {"r²SCAN+rVV10": 0.93, "HSE06-D3(BJ)": 0.87, "rev-vdW-DF2": 0.89, "RPBE": 1.42, "ωB97M-V": 0.8}, "agreement": "The 4 methods with dispersion agree on the sign, and span 0.13 eV, or 14% of r²SCAN+rVV10's value. RPBE, without dispersion, has the same sign as r²SCAN+rVV10."}, {"quantity": "energy of the whole removal from this site by that reagent", "definition": "[the starting surface] + 3 Ga(NMe₂)₃ → [the surface without its Al atom and 3 F] + Al(NMe₂)₃ + 3 GaF(NMe₂)₂", "eV": {"r²SCAN+rVV10": 5.43, "HSE06-D3(BJ)": 5.22, "rev-vdW-DF2": 4.83, "RPBE": 3.52, "ωB97M-V": 5.29}, "agreement": "The 4 methods with dispersion agree on the sign, and span 0.60 eV, or 11% of r²SCAN+rVV10's value. RPBE, without dispersion, has the same sign as r²SCAN+rVV10."}], "notes": ["In the search for the surface with 3 NMe₂ on its Al atom and 3 F fewer, the learned potential met a form 0.26 eV below its own lowest, in which a ligand was no longer bonded to the reacting atom, and which DFT didn't calculate. That form was passed over, so the state may be metastable."], "states": {"about": "All of these are r²SCAN+rVV10's, unless a key names another method. An atom's number is its place in the cell, and a bonded neighbour is any atom within about 1.3 times the sum of the covalent radii. A slab's gap and edges are those of the whole thin slab at its k-points, surface states and underside included, so they aren't the material's own. Where a molecule has no bound empty level, its LUMO is a state of its box. The dipole is the whole cell's, and is positive where its positive end is on top. Numbers differ from state to state. Positions are those of the reacting atom, its ligands and their bonded neighbours, or of the atoms around a vacancy, with the vacuum along +z.", "each": [{"state": "the starting surface", "formula": "Al₅₆O₇₀F₂₈", "other_starts_relaxed_by_dft_lie_higher_by_eV": [0.2, 0.27, 0.4, 0.97], "bonded_neighbours_Å": {"Al144": "F136 1.73, F149 1.85, F150 1.91, O127 1.89, O125 1.92, O121 1.93"}, "bonds_that_tie_it_to_the_surface_Å": {"Al144": [1.73, 1.85, 1.89, 1.91, 1.92, 1.93]}, "bader_charges_e": {"Al144": 2.62}, "gap_eV": {"r²SCAN+rVV10": 5.84, "HSE06-D3(BJ)": 6.89}, "band_edges_from_the_vacuum_eV": {"r²SCAN+rVV10": {"highest_filled": -8.89, "lowest_empty": -3.05}, "HSE06-D3(BJ)": {"highest_filled": -9.8, "lowest_empty": -2.9}}, "dipole_e_Å": 0.89, "positions_Å": "O121 10.51 3.51 14.92; O125 9.64 1.13 14.73; O127 12.09 1.51 14.76; F136 9.49 2.67 16.96; Al144 10.77 1.96 16.04; F149 10.54 0.27 16.77; F150 12.40 2.51 16.88"}, {"state": "the surface with 2 NMe₂ on its Al atom and 2 F fewer", "formula": "Al₅₆C₄H₁₂N₂O₇₀F₂₆", "other_starts_relaxed_by_dft_lie_higher_by_eV": [0.39, 0.47, 0.47, 0.84, 3.88, 3.94], "bonded_neighbours_Å": {"Al144": "F136 1.76, O127 1.91, O125 1.98, O121 2.12, N162 2.03, N153 2.04"}, "bonds_that_tie_it_to_the_surface_Å": {"Al144": [1.76, 1.91, 1.98, 2.12]}, "ligands'_bonds_to_metal_atoms_Å": ["NMe₂: N153–Al144 2.04, N153–Al145 1.90", "NMe₂: N162–Al143 1.89, N162–Al144 2.03"], "rise_from_its_starting_place_Å": 0.15, "bader_charges_e": {"Al144": 2.57, "N153": -1.56, "N162": -1.56, "sum over the ligands": -1.56}, "gap_eV": {"r²SCAN+rVV10": 5.86, "HSE06-D3(BJ)": 6.79}, "dipole_e_Å": 1.82}, {"state": "the surface with 3 NMe₂ on its Al atom and 3 F fewer", "formula": "Al₅₆C₆H₁₈N₃O₇₀F₂₅", "other_starts_relaxed_by_dft_lie_higher_by_eV": [0.0, 0.16, 0.34, 3.13, 3.48], "bonded_neighbours_Å": {"Al143": "N170 1.93, N161 2.08, N152 2.17, O125 2.00, O127 2.00, O121 2.11"}, "bonds_that_tie_it_to_the_surface_Å": {"Al143": [2.0, 2.0, 2.11]}, "ligands'_bonds_to_metal_atoms_Å": ["NMe₂: N152–Al143 2.17, N152–Al144 1.89", "NMe₂: N161–Al142 1.91, N161–Al143 2.08", "NMe₂: N170–Al140 1.98, N170–Al143 1.93"], "rise_from_its_starting_place_Å": 0.25, "bader_charges_e": {"Al143": 2.53, "N152": -1.53, "N161": -1.55, "N170": -1.53, "sum over the ligands": -2.4}, "gap_eV": {"r²SCAN+rVV10": 5.36, "HSE06-D3(BJ)": 6.29}, "band_edges_from_the_vacuum_eV": {"r²SCAN+rVV10": {"highest_filled": -6.54, "lowest_empty": -1.18}, "HSE06-D3(BJ)": {"highest_filled": -7.25, "lowest_empty": -0.96}}, "dipole_e_Å": 2.12, "positions_Å": "O121 10.52 3.52 14.96; O125 9.61 1.13 14.83; O127 12.07 1.47 14.85; Al140 8.87 4.02 15.76; Al142 9.90 -0.58 15.31; Al143 10.73 1.89 16.29; Al144 13.43 2.44 15.44; N152 12.58 2.69 17.11; C153 13.26 1.92 18.19; C154 12.62 4.12 17.53; H155 13.56 0.93 17.85; H156 12.61 1.81 19.06; H157 14.16 2.45 18.50; H158 12.35 4.21 18.58; H159 11.93 4.72 16.95; H160 13.63 4.53 17.42; N161 10.55 -0.04 17.02; C162 9.57 -0.35 18.09; C163 11.78 -0.78 17.39; H164 9.74 0.27 18.98; H165 9.68 -1.40 18.38; H166 8.54 -0.21 17.76; H167 12.61 -0.49 16.75; H168 11.65 -1.86 17.29; H169 12.05 -0.57 18.43; N170 9.27 2.74 17.22; C171 7.94 2.13 17.50; C172 9.66 3.44 18.47; H173 7.65 1.41 16.74; H174 7.18 2.92 17.51; H175 7.94 1.65 18.47; H176 8.77 3.89 18.93; H177 10.35 4.25 18.28; H178 10.10 2.74 19.19"}, {"state": "HNMe₂", "formula": "C₂H₇N", "bonded_neighbours_Å": {"H1": "N2 1.01"}, "bader_charges_e": {"H1": 0.34, "N2": -1.03}}, {"state": "HF", "formula": "HF", "bonded_neighbours_Å": {"H1": "F2 0.92"}, "bader_charges_e": {"H1": 0.72, "F2": -0.72}}, {"state": "the surface without its Al atom and 3 F", "formula": "Al₅₅O₇₀F₂₅", "other_starts_relaxed_by_dft_lie_higher_by_eV": [0.55, 0.56, 0.66, 0.76, 0.76, 0.93], "bonded_neighbours_Å": {"O125": "Al143 1.69, Al119 1.81, Al106 1.92", "O127": "Al144 1.74, Al113 1.78, Al106 1.87", "O121": "Al141 1.74, Al117 1.78, Al106 1.86", "Al141": "F147 1.64, F134 1.88, O133 1.74, O121 1.74", "Al143": "O125 1.69, O120 1.70, O129 1.71", "F148": "Al144 1.64", "Al119": "O133 1.77, O125 1.81, O88 1.90, O101 1.94, O98 2.00, F136 1.81", "F136": "Al119 1.81, Al110 1.83"}, "gap_eV": {"r²SCAN+rVV10": 5.66, "HSE06-D3(BJ)": 6.65}, "dipole_e_Å": 0.97, "positions_Å": "Al119 8.04 1.61 13.92; O121 10.47 3.60 14.77; O125 9.54 1.13 14.81; O127 12.18 1.55 14.78; F136 6.96 0.37 14.67; Al141 8.96 3.99 15.53; Al143 9.84 -0.53 15.00; F148 13.44 2.67 17.14"}, {"state": "Al(NMe₂)₃", "formula": "AlC₆H₁₈N₃", "bonded_neighbours_Å": {"Al1": "N11 1.78, N2 1.78, N20 1.78"}, "bader_charges_e": {"Al1": 2.46, "N2": -1.51, "N11": -1.51, "N20": -1.51}, "homo_lumo_gap_eV": {"r²SCAN+rVV10": 4.44, "HSE06-D3(BJ)": 4.93}, "positions_Å": "Al1 9.42 9.29 8.79; N2 8.18 8.22 9.48; C3 6.86 8.66 9.86; C4 8.38 6.81 9.74; H5 6.66 8.48 10.93; H6 6.08 8.13 9.30; H7 6.73 9.73 9.68; H8 7.65 6.20 9.20; H9 8.27 6.58 10.81; H10 9.38 6.50 9.43; N11 8.94 10.73 7.86; C12 9.74 11.92 7.73; C13 7.69 10.84 7.14; H14 10.67 11.83 8.30; H15 9.21 12.81 8.11; H16 10.01 12.13 6.69; H17 7.10 9.93 7.23; H18 7.07 11.67 7.52; H19 7.86 11.03 6.07; N20 11.15 8.92 9.02; C21 12.19 9.33 8.11; C22 11.67 8.19 10.15; H23 12.75 8.46 7.72; H24 12.93 9.99 8.59; H25 11.77 9.86 7.25; H26 12.40 8.78 10.71; H27 12.18 7.26 9.83; H28 10.87 7.91 10.84"}, {"state": "AlF₃", "formula": "AlF₃", "bonded_neighbours_Å": {"Al1": "F4 1.63, F3 1.63, F2 1.63"}, "bader_charges_e": {"Al1": 2.6, "F4": -0.87}}, {"state": "(Al(NMe₂)₃)₂", "formula": "Al₂C₁₂H₃₆N₆", "other_starts_relaxed_by_dft_lie_higher_by_eV": [0.15], "bonded_neighbours_Å": {"Al1": "N11 1.80, N20 1.80, N48 1.96, N2 1.96", "Al29": "N30 1.81, N39 1.81, N2 1.97, N48 1.98"}, "bader_charges_e": {"Al1": 2.5, "Al29": 2.5, "N48": -1.54}}, {"state": "Ga(NMe₂)₃", "formula": "GaC₆H₁₈N₃", "bonded_neighbours_Å": {"Ga1": "N11 1.81, N20 1.81, N2 1.81"}, "bader_charges_e": {"Ga1": 1.65, "N20": -1.27}}, {"state": "GaF(NMe₂)₂", "formula": "GaC₄H₁₂N₂F", "bonded_neighbours_Å": {"Ga1": "F2 1.76, N3 1.79, N12 1.79"}, "bader_charges_e": {"Ga1": 1.75, "F2": -0.75, "N12": -1.28}}]}, "run_times": ["r²SCAN+rVV10 relaxation in our DFT code, with the learned potential PET-MAD choosing the steps, 42 runs (150 to 178 atoms): 67 to 509 s each on 16 vCPUs (AMD EPYC, AMD EPYC 9755, Intel Xeon, Intel Xeon 6975P-C).", "r²SCAN+rVV10 single point in our DFT code, with a search for lower electronic states, 41 runs (150 to 178 atoms): 54 to 379 s each on 16 vCPUs (AMD EPYC, AMD EPYC 9755, Intel Xeon, Intel Xeon 6975P-C).", "search for low forms with the learned potential PET-MAD and D3(BJ), 15 runs (150 to 178 atoms): 1,133 to 7,473 s each on 16 vCPUs (AMD EPYC, Intel Xeon).", "search for low forms with the learned potential PET-MAD and D3(BJ), 2 runs (154 atoms): 2,964 to 3,187 s each on 32 vCPUs (AMD EPYC, Intel Xeon).", "rev-vdW-DF2 single point in our DFT code, with a search for lower electronic states, 5 runs (150 to 178 atoms): 95 to 146 s each on 16 vCPUs (AMD EPYC 9755, Intel Xeon).", "RPBE single point in our DFT code, with a search for lower electronic states, 5 runs (150 to 178 atoms): 62 to 166 s each on 16 vCPUs (AMD EPYC 9755, Intel Xeon).", "HSE06-D3(BJ) single point in our DFT code, with a search for lower electronic states, 5 runs (150 to 178 atoms): 13 to 21 s each on one H100.", "ωB97M-V single point in our DFT code, with a search for lower electronic states, 5 runs (150 to 178 atoms): 32 to 40 s each on one H100.", "search for a molecule's low forms with the learned potential OrbMol-v2, 7 runs (2 to 55 atoms): 16 to 375 s each on 8 vCPUs (AMD EPYC, Intel Xeon).", "r²SCAN+rVV10 relaxation of a molecule in our DFT code, with the learned potential OrbMol-v2 choosing the steps, 8 runs (2 to 56 atoms): 12 to 171 s each on 16 vCPUs (AMD EPYC, Intel Xeon).", "r²SCAN+rVV10 single point of a molecule in our DFT code, with a search for lower electronic states, 3 runs (2 to 10 atoms): 29 to 39 s each on 8 vCPUs (AMD EPYC).", "rev-vdW-DF2 single point of a molecule in our DFT code, with a search for lower electronic states, 3 runs (2 to 10 atoms): 18 to 26 s each on 8 vCPUs (AMD EPYC).", "RPBE single point of a molecule in our DFT code, with a search for lower electronic states, 3 runs (2 to 10 atoms): 9 to 13 s each on 8 vCPUs (AMD EPYC).", "HSE06-D3(BJ) single point of a molecule in our DFT code, with a search for lower electronic states, 3 runs (2 to 10 atoms): 19 to 29 s each on 8 vCPUs (AMD EPYC).", "ωB97M-V single point of a molecule in our DFT code, with a search for lower electronic states, 3 runs (2 to 10 atoms): 63 to 83 s each on 8 vCPUs (AMD EPYC).", "r²SCAN+rVV10 single point of a molecule in our DFT code, with a search for lower electronic states, 5 runs (20 to 56 atoms): 36 to 66 s each on 16 vCPUs (AMD EPYC).", "rev-vdW-DF2 single point of a molecule in our DFT code, with a search for lower electronic states, 4 runs (20 to 56 atoms): 24 to 46 s each on 16 vCPUs (AMD EPYC).", "RPBE single point of a molecule in our DFT code, with a search for lower electronic states, 4 runs (20 to 56 atoms): 14 to 21 s each on 16 vCPUs (AMD EPYC).", "HSE06-D3(BJ) single point of a molecule in our DFT code, with a search for lower electronic states, 3 runs (20 to 28 atoms): 13 to 15 s each on one H200.", "ωB97M-V single point of a molecule in our DFT code, with a search for lower electronic states, 3 runs (20 to 28 atoms): 16 to 29 s each on one H200.", "HSE06-D3(BJ) single point of a molecule in our DFT code, with a search for lower electronic states (56 atoms): 274 s on 16 vCPUs (AMD EPYC).", "a run of our DFT code that needed more memory (56 atoms): 200 s on 16 vCPUs (Intel Xeon).", "ωB97M-V single point of a molecule in our DFT code, with a search for lower electronic states (56 atoms): 205 s on 32 vCPUs (Intel Xeon)."]}